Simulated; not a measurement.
{"formula": "Sr2YIn3", "space_group": "Cmmm", "property": "orbital make-up of the electronic states", "method": {"name": "r²SCAN, with Löwdin's projections of the states", "program": "our DFT code", "known_error": "In our tests on 61 crystals, our DFT code and VASP agreed within 0.05 eV on a centre and 1 point on a share nine times in ten, but another choice of orbitals often changes a share by 10 to 60% of itself, and typically moves a centre by 0.1 eV, or by 0.3 for an early metal's d and 0.7 for a metal's p."}, "notes": ["Our DFT code projects the states on free atoms' orbitals, made orthogonal by Löwdin's method, and our own script averages over energy, so counts and shares are approximate.", "A shell's centre is the mean energy of the middle 80% of its filled states, over all its element's atoms, and its marks are the means around their 10% and 90% points. Its count includes its share of the bonds, so a formally empty shell has one too.", "Energies are from the Fermi level, and states are counted down to −17 eV. A shell may have gaps between its marks, so its centre is a mean and needn't be a level. Weight in a distant band can pull a mark far out, and the centre too.", "Densities of states are of both spins, and are converged to about 5%, except beside narrow peaks and in dips. Those at the Fermi level are averaged over about 0.1 eV, so beside a steep edge they take in its tail.", "The rest of the states lies in shells that aren't named, such as most elements' outer s, or in no orbital, as between the atoms. Most metals' empty p shells aren't projected on, so their neighbours' counts and shares take in part of that weight.", "The empty d shell of Sr is projected on for the shares, and not for the counts.", "The d shells of Sr and Y are wide enough to take in part of the neighbours' states, so their weight in the filled states and at the Fermi level can be too high.", "These states are calculated without spin–orbit coupling, which would split In 5p."], "structure": {"cell": {"a": 5.598, "b": 16.813, "c": 7.864}, "sites": [["Sr", "2a", 0, 0, 0], ["Sr", "2d", 0, 0, 0.5], ["Sr", "4i", 0, 0.3368, 0], ["Y", "4j", 0, 0.3353, 0.5], ["In", "4l", 0, 0.5, 0.2711], ["In", "8n", 0, 0.1728, 0.2732]], "relaxed_in": "r²SCAN", "starting_structure": "a calculated one from the Alexandria database"}, "values": {"filled_shells": {"Y 4d": {"electrons_per_atom": 2.0, "centre_eV": -2.03, "lower_mark_eV": -5.4, "upper_mark_eV": -0.3}, "In 5s": {"electrons_per_atom": 1.5, "centre_eV": -5.41, "lower_mark_eV": -6.7, "upper_mark_eV": -2.7}, "In 5p": {"electrons_per_atom": 2.5, "centre_eV": -1.61, "lower_mark_eV": -4.2, "upper_mark_eV": -0.5}}, "states_at_the_fermi_level_per_eV_per_atom": 0.49, "mean_states_per_eV_per_atom_in_ranges_from_the_fermi_level": {"−1.5 to 0 eV": 0.58, "−0.3 to 0 eV": 0.43, "0 to 0.3 eV": 0.59, "0 to 1.5 eV": 0.75}, "shares_at_the_fermi_level_percent": {"In 5p": 43, "Sr 4d": 26, "Y 4d": 22, "In 5s": 5, "the rest": 4}, "states_at_the_fermi_level_per_eV_per_atom_of_its_element": {"Sr 4d": 0.37, "Y 4d": 0.64, "In 5s": 0.049, "In 5p": 0.42}}, "ground_state": {"method": "r²SCAN", "program": "our DFT code", "energy_above_hull_meV_per_atom": 33, "magnetic_order": "none"}, "notes_on_the_results": {"notes": ["Within 1.5 eV of the Fermi level the density of states, per eV and atom and averaged over about 0.1 eV, is highest (1.12) at +1.30 eV. Within 1.5 eV of the Fermi level it is lowest (0.41) at −0.20 eV."]}, "run_times": {"this_property": ["Our DFT code, r²SCAN single point with density of states, 2 runs (12 atoms, 245 k-points, 1,521-point k-mesh for the density of states): 57 to 59 s each on 16 vCPUs (AMD EPYC).", "Of these, the runs added for the analysis of the shells (methods run: r²SCAN) used 15 vCPU-minutes.", "Of these, the runs added for the analysis of the Fermi level (methods run: r²SCAN) used 16 vCPU-minutes.", "A calculation may also rest on runs that weren't added for it."]}}